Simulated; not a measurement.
{"formula": "PdSn", "space_group": "Pnma", "property": "plasma frequency and Fermi velocity", "method": {"name": "r²SCAN", "program": "The DFT code and BoltzTraP2 26.3.1", "known_error": "In our tests on 28 metals, its plasma frequencies missed the measured ones by 13% in the median and were mostly too high, most of all in the magnets Fe and FeSn, at 1.7 and 2.6 times the measured."}, "notes": ["BoltzTraP2 interpolated the bands from 564 irreducible k-points. The sums over the Fermi surface are at 300 K, without spin–orbit coupling. The plasma frequency is Drude's, unscreened. All electrons are taken to have one mean free path λ, which isn't calculated. Correlations that make electrons heavier are left out."], "caution": "The crystal's structure or ground state is in some doubt; see the notes after the results.", "structure": {"cell": {"a": 6.096, "b": 3.945, "c": 6.475}, "sites": [["Pd", "4c", 0.009, 0.25, 0.1923], ["Sn", "4c", 0.1927, 0.25, 0.5918]], "relaxed_in": "r²SCAN", "starting_structure": "a measured one from the Crystallography Open Database"}, "values": {"plasma_frequency_eV": 5.15, "rms_fermi_velocity_1e5_m_per_s": 9.02, "resistivity_times_mean_free_path_1e-16_ohm_m2": 17.4, "lowest_plasma_frequency_eV": 4.64, "highest_plasma_frequency_eV": 5.54, "resistivity_times_mean_free_path_along_best_axis_1e-16_ohm_m2": 15.6, "resistivity_times_mean_free_path_along_worst_axis_1e-16_ohm_m2": 22.0}, "ground_state": {"method": "r²SCAN", "program": "dft", "energy_above_hull_meV_per_atom": 0, "magnetic_order": "none"}, "notes_on_the_results": {"notes": ["The plasma frequency is 5.54 eV along b, 5.23 along a and 4.64 along c, with a root mean square of 5.15.", "The resistivity times λ is 15.6 × 10⁻¹⁶ Ω m² along b, 15.9 along a and 22.0 along c, with a harmonic mean of 17.4.", "The remaining notes are on the crystal's structure and ground state.", "Learned potentials relaxed some other structures of this formula and put them higher, and DFT didn't calculate them, so one may still be lower."]}, "run_times": {"this_property": ["r²SCAN single point with band energies (8 atoms, 300 k-points, bands at 96 k-points): 18 s on 4 vCPUs (AMD EPYC).", "r²SCAN single point with band energies, 4 runs (8 atoms, 300 k-points): from 14 s (bands at 236 k-points) to 28 s (bands at 320 k-points) on 16 vCPUs, summing to 81 s.", "BoltzTraP2, band interpolation and Boltzmann transport, 3 runs (8 atoms, 8 bands): from 14 s (96 irreducible k-points) to 16 s (236 irreducible k-points) on 4 vCPUs (AMD EPYC), summing to 44 s.", "Together these used 26 vCPU-minutes."]}}